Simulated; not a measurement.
{"formula": "Li2FeF6", "space_group": "P4_2/mnm", "property": "electric field gradients and quadrupole couplings", "method": {"name": "r²SCAN+U (U = 2.5 eV on Fe)", "program": "dft", "known_error": "In our tests on 74 crystals, none a known magnet or with a U, 83 quadrupole couplings lay typically 10% from the measured ones, but small ones can be far off, and in four salts with nearly degenerate d orbitals Fe's Mössbauer splittings were mostly 1.6 to 3 times too large."}, "notes": ["The gradients are for atoms at rest. Vzz is the tensor's principal value of largest size. A coupling is the size of eQVzz/h, for the isotope's tabulated quadrupole moment Q (Stone, IAEA, INDC(NDS)-0833, 2021). A site's number counts its element's sites in the structure's order.", "The gradients are those of the magnetic state, whose order, uneven filling of the orbitals or slight distortion can give a site a gradient or an asymmetry that the structure's symmetry forbids. Where it makes a site's atoms differ, the largest is given. An NQR line leaves out the hyperfine field of that order, which would split it.", "The remaining notes are on the crystal's structure and ground state.", "In our tests on five chlorides and bromides, the gap in r²SCAN with a U was up to 1.5 eV too narrow. We have tested no fluoride, whose gap may be several eV too narrow.", "r²SCAN+U can choose the wrong magnetic order, or give one to a crystal that really has none."], "caution": "The crystal's structure or ground state is in some doubt; see the notes after the results.", "values": {"sites": {"Li": {"Vzz_1e21_V_per_m2": -0.081, "asymmetry": 0.65, "Vzz_axis": "at right angles to c", "isotope": "7Li", "quadrupole_coupling_size_MHz": 0.078, "highest_NQR_line_MHz": 0.042}, "Fe": {"Vzz_1e21_V_per_m2": -8.31, "asymmetry": 0.31}, "F1": {"Vzz_1e21_V_per_m2": 8.28, "asymmetry": 0.34}, "F2": {"Vzz_1e21_V_per_m2": 16.0, "asymmetry": 0.18}}}, "structure": {"cell": {"a": 4.67, "c": 8.618}, "sites": [["Li", "4e", 0, 0, 0.3467], ["Fe", "2a", 0, 0, 0], ["F", "4f", 0.2933, 0.2933, 0], ["F", "8j", 0.3146, 0.3146, 0.347]], "relaxed_in": "r²SCAN+U (U = 2.5 eV on Fe)", "starting_structure": "a calculated one from the Materials Project"}, "ground_state": {"method": "r²SCAN+U", "program": "dft", "energy_above_hull_meV_per_atom": 0, "magnetic_order": "antiferromagnetic"}, "notes_on_the_results": {"notes": ["The remaining notes are on the crystal's structure and ground state.", "The electrons with a U may settle in several states, and this is the lowest that a search found in this cell."]}, "run_times": {"this_property": ["r²SCAN+U single point with electric field gradients (36 atoms, 96 k-points, spin-polarised): 70 s on 16 vCPUs (Intel Xeon)."]}}